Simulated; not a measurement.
{"formula": "KBa2NpO5", "space_group": "Immm", "property": "effective masses", "method": {"name": "r²SCAN without spin–orbit coupling or phonons, as the bare bands' conductivity masses, averaged over each edge's carriers at 300 K", "program": "The DFT code and BoltzTraP2 26.3.1"}, "notes": ["A carrier's mass is the harmonic mean over directions.", "The distance to the next band is the least at one k-point, among the states within 0.1 eV of the edge.", "The masses are averaged over magnetic domains.", "The moments are held in their order, which a real crystal may have lost at 300 K. Another order, even of nearly the same energy, can halve or double a heavy mass.", "Values are capped at 50 mₑ. A heavier mass is only rough, and the interpolation's noise can make it far too light.", "The magnetic cell is 4 times as large as the crystal's primitive cell. That folds the bands, so the next band can be the same one, brought from another wavevector.", "In reality an actinide's 5f bands are much changed by spin–orbit coupling and by correlation, which are left out, so the figures for any edge that is made of them are only a rough guide.", "The remaining notes are on the crystal's structure and ground state.", "A partly filled 5f shell has several states in r²SCAN, and a calculation can end in one that is up to 0.1 eV per atom above the lowest, with another gap and another ranking of the magnetic orders.", "The ground state's moments on neptunium are the spins alone, without the orbital moments that spin–orbit coupling brings. The real moments on neptunium, and their order, may be quite different, or they may vanish.", "r²SCAN puts the filled 5f levels of neptunium too high and the empty ones too low, so the real gap may be much wider than r²SCAN's, as it was by 1.5 to 2 eV in our tests of three dioxides.", "With spin–orbit coupling a gap in r²SCAN is usually too narrow, so it needn't be nearer the real one than the gap without.", "r²SCAN can choose the wrong magnetic order, or give one to a crystal that really has none."], "caution": "Some of these results are doubtful; see the notes after them.", "values": {"electron_mass_mₑ": "over 50", "electron_masses_by_direction_mₑ": {"along b": "over 50", "along a": "over 50", "along c": "over 50"}, "electron_density_of_states_mass_mₑ": 26, "effective_density_of_conduction_states_at_300_K_per_cm3": 3.2e+21, "distance_to_the_next_conduction_band_of_its_spin_eV": 0.0, "hole_mass_mₑ": 43, "hole_masses_by_direction_mₑ": {"along b": 15, "along a": "over 50", "along c": "over 50"}, "hole_density_of_states_mass_mₑ": 12, "effective_density_of_valence_states_at_300_K_per_cm3": 1e+21, "distance_to_the_next_valence_band_of_its_spin_eV": 0.3}, "structure": {"cell": {"a": 4.401, "b": 6.484, "c": 12.344}, "sites": [["K", "2a", 0, 0, 0], ["Ba", "4j", 0.5, 0, 0.2772], ["Np", "2c", 0.5, 0.5, 0], ["O", "2d", 0.5, 0, 0.5], ["O", "8l", 0, 0.2175, 0.371]], "relaxed_in": "r²SCAN", "starting_structure": "a calculated one from the Alexandria database"}, "ground_state": {"method": "r²SCAN", "program": "dft", "energy_above_hull_meV_per_atom": 41, "magnetic_order": "antiferromagnetic"}, "notes_on_the_results": {"notes": ["Electrons: 53 mₑ along b, 290 along a and 330 along c, with a harmonic mean of 120. Their density-of-states mass, with all bands and valleys, is 25.5 mₑ. At the edge's own wavevector, the next band of its spin lies 0.03 eV higher. Among the states within 0.1 eV of the edge, that vertical distance falls to zero.", "Holes: 15.1 mₑ along b, 340 along a and 1000 along c, with a harmonic mean of 42.9. Their density-of-states mass, with all bands and valleys, is 12.0 mₑ. At the edge's own wavevector, the next band of its spin lies 0.31 eV lower. Among the states within 0.1 eV of the edge, that vertical distance falls to about 0.30 eV.", "The gap of these bands, 1.05 eV, is well under HSE06's, 2.99, so their edges may be other states than the real ones, or have other shapes.", "The remaining notes are on the crystal's structure and ground state.", "The ground state's band edges weren't searched for again with spin–orbit coupling, so its gap with that may be too wide."], "on_the_method": {"known_error": "We have no test on magnets or on bands as narrow as its electrons' and holes', whose masses depend strongly on the functional, and whose real carriers often hop as small polarons."}}, "run_times": {"this_property": ["r²SCAN single point with band energies, 4 runs (36 atoms, 72 k-points, spin-polarised): from 57 s (bands at 40 k-points) to 15 min (bands at 320 k-points) on 16 vCPUs, summing to 31 min.", "BoltzTraP2, band interpolation and Boltzmann transport (36 atoms, 20 bands, 31 irreducible k-points): 6 s on 4 vCPUs (AMD EPYC).", "Together these used 8.3 vCPU-hours."]}}